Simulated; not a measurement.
{"formula": "Ga2S3", "space_group": "P6_1", "property": "second-order optical susceptibility", "method": {"name": "r²SCAN perturbation theory to third order, for the electrons at low frequency with the ions held", "program": "The DFT code, with our own scripts for the figures over directions", "known_error": "In our tests on 17 crystals with gaps over 1.5 eV in r²SCAN, a main entry was typically 15% from the one measured with infrared light and at worst 3 times it, in NaNO₂, and small entries were far rougher."}, "notes": ["The response has local fields but no excitons, and keeps r²SCAN's own gap, which is about 2.3 eV on its k-mesh, though a mesh can miss the band edges.", "d is half of χ⁽²⁾, in Voigt's notation with x along a and z along c. Symmetry, and Kleinman's at low frequency, gives the entries that aren't listed, and all change sign in the inverted crystal.", "A powder's d is Kurtz and Perry's root mean square over orientations, which ignores phase matching. The largest d is a size, without its sign.", "Miller's ratio is the powder's d over the cube of the mean linear susceptibility.", "The remaining notes are on the crystal's structure and ground state.", "The gap in r²SCAN is typically 20 to 30% too narrow, by our tests."], "values": {"powder_d_pm_per_V": 8.91, "largest_d_with_pump_and_harmonic_polarised_alike_pm_per_V": 19.4, "light_polarised_for_that_d": "along c", "d_pm_per_V": {"d33": -19.4, "d31": 6.77}, "refractive_indices_for_light_polarised": {"across c": 2.327, "along c": 2.357}, "miller_ratio_pm_per_V": 0.1}, "structure": {"cell": {"a": 6.477, "c": 18.14}, "sites": [["Ga", "6a", 0.0055, 0.3316, 0], ["Ga", "6a", 0.0183, 0.364, 0.6636], ["S", "6a", 0.0014, 0.3457, 0.872], ["S", "6a", 0.0149, 0.3337, 0.5363], ["S", "6a", 0.0138, 0.6744, 0.7113]], "relaxed_in": "r²SCAN", "starting_structure": "a calculated one from the Materials Cloud three-dimensional crystals database, as copied in the data set Massive Atomic Diversity"}, "ground_state": {"method": "r²SCAN", "program": "dft", "energy_above_hull_meV_per_atom": 0, "magnetic_order": "none"}, "run_times": {"this_property": ["r²SCAN DFPT Raman tensors and χ⁽²⁾ with their ground state (30 atoms, 32 k-points, 72-point k-mesh for the density and further k-points of its own for the field's response): 11 min on 16 vCPUs (AMD EPYC)."]}}